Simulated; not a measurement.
{"material": "amorphous Ta₀.₈Dy₀.₂O₂.₃ on 4H-SiC", "family": "amorphous insulators on GaN and silicon carbide", "design": {"channel": "4H-SiC", "host": "Ta", "guest": "Dy", "share": 0.2, "nitrogen": 0}, "what": "one cell of amorphous Ta₀.₈Dy₀.₂O₂.₃", "formula": "Dy6Ta24O69", "method": "Quenched from the melt with the learned potential PET-MAD, which also gave the vibrations, and relaxed with its cell in r²SCAN (our DFT code). The gap with vibrations is from one snapshot, so its difference from the gap at rest is noisy. A gap is at Γ. It passes over one filled level for every 20 anions, and up to as many empty ones that are spread over fewer than ten atoms. The optical permittivity is from r²SCAN in VASP.", "check_against_measurements": {"summary": "Barriers for holes were compared with 18 photoemission values from three groups, mostly of simple oxides on GaN. A change of insulator within one group's values was 0.63 eV off, against 1.03 eV for predicting no change, but among the metal oxides alone it was hardly better than predicting no change. Barriers for electrons failed the same check (1.6 eV off, no better than no change), and oxynitrides, the interface's own dipole and the other properties are unchecked.", "properties": {"barrier for holes": {"bar": "missed, with an error in a change of 0.63 eV, where 0.5 was allowed and predicting no change gives 1.03", "least_change_taken_as_resolved": "0.65 eV"}}, "failed": {"barrier for electrons": "an error in a change of 1.63 eV, against a bar of 0.50 and 1.60 for predicting no change"}}, "known_limit": "Against 12 measured cases on GaN and SiC, ten of this method's conduction edges were within about 0.8 eV, as often high as low. MgO's was about 3 eV too low, and that of an oxide of Al and Ti 1.5 eV too high. So a change in the barrier for electrons between insulators was no better than predicting none. Where our DFT code holds a lanthanide's 4f shell in the core, it uses pslibrary's PAW files with an added f projector. That projector was set by agreement with VASP, so a repeat in VASP isn't wholly independent.", "caveats": ["The learned potential treated Dy as Y. DFT has Dy with its 4f shell in the core, so the edges leave out any 4f levels.", "By our own rule, a cell is partly crystallised if its cations' strongest Bragg peak is over half a perfect crystal's. Glassy ones have 0.15 to 0.4 of it, and some lie between.", "The hybrid's gaps of these glasses can miss those of real films by about 2 eV either way. Silica's is 9.9 eV against a measured 8.9 (Afanas'ev and Stesmans, 2000), and MgO's barriers on GaN are 2.3 eV for holes and 0.1 for electrons, against a measured 1.2 and 2.8 (Supardan and colleagues, 2019)."], "quench_ps": 13.8, "partly_crystallised": false, "density_g_cm3": 7.691, "optical_permittivity_zz": 4.179, "gap_ev": {"r2scan": 3.868, "hse06": 4.924, "dielectric_dependent_pbe0": 5.593, "dielectric_dependent_pbe0_with_vibrations": 5.396}, "cations": {"Dy": {"anions_around": 8.0, "median_bond_angstrom": 2.371}, "Ta": {"anions_around": 5.583, "median_bond_angstrom": 1.956}}, "largest_force_left_ev_angstrom": 0.052, "structure_from_learned_potential": {"lattice_angstrom": [[11.185, 0.0, 0.0], [0.0, 11.185, 0.0], [0.0, 0.0, 11.185]], "sites_fractional": [["O", 0.0533, 0.5825, 0.8314], ["Ta", 0.0553, 0.464, 0.7098], ["O", 0.2557, 0.7579, 0.9608], ["O", 0.2102, 0.5131, 0.9965], ["Ta", 0.4285, 0.477, 0.7396], ["O", 0.0726, 0.4999, 0.3148], ["O", 0.7762, 0.9621, 0.0366], ["Ta", 0.7598, 0.8064, 0.9822], ["O", 0.1475, 0.1572, 0.8532], ["O", 0.0074, 0.8251, 0.6082], ["Ta", 0.8157, 0.5142, 0.0997], ["O", 0.9375, 0.3423, 0.4793], ["O", 0.9723, 0.4632, 0.0933], ["O", 0.4499, 0.0629, 0.639], ["O", 0.7424, 0.8267, 0.3063], ["Ta", 0.9718, 0.9129, 0.4484], ["Ta", 0.5133, 0.9735, 0.759], ["Ta", 0.7988, 0.2139, 0.5208], ["O", 0.2828, 0.1626, 0.5232], ["Ta", 0.1464, 0.1668, 0.1546], ["O", 0.8871, 0.1151, 0.8723], ["O", 0.7266, 0.2808, 0.3912], ["O", 0.8361, 0.7884, 0.8393], ["Dy", 0.342, 0.0063, 0.405], ["O", 0.4233, 0.6779, 0.388], ["O", 0.0016, 0.2221, 0.2762], ["O", 0.7782, 0.5134, 0.9317], ["O", 0.2031, 0.7307, 0.7264], ["O", 0.2021, 0.1105, 0.2992], ["O", 0.1231, 0.9818, 0.4929], ["O", 0.0266, 0.7772, 0.3711], ["O", 0.2924, 0.1485, 0.0566], ["Dy", 0.2626, 0.9749, 0.9391], ["O", 0.5713, 0.1554, 0.0371], ["O", 0.7859, 0.1866, 0.1153], ["O", 0.8994, 0.0827, 0.4166], ["O", 0.4096, 0.0952, 0.863], ["O", 0.6179, 0.5988, 0.2658], ["O", 0.7064, 0.4055, 0.1458], ["O", 0.8466, 0.5463, 0.286], ["Ta", 0.6833, 0.9612, 0.4143], ["Ta", 0.4426, 0.5663, 0.2687], ["Dy", 0.8348, 0.729, 0.6535], ["O", 0.2532, 0.8575, 0.2999], ["O", 0.4094, 0.8638, 0.8349], ["O", 0.6884, 0.0836, 0.5348], ["Ta", 0.1377, 0.5036, 0.1497], ["O", 0.805, 0.6921, 0.0973], ["Ta", 0.9574, 0.5002, 0.4259], ["Ta", 0.3767, 0.3016, 0.4446], ["O", 0.7545, 0.3059, 0.6517], ["O", 0.4365, 0.611, 0.6251], ["O", 0.5703, 0.8409, 0.658], ["O", 0.3989, 0.5987, 0.8612], ["O", 0.4063, 0.3535, 0.6117], ["O", 0.6515, 0.0306, 0.8387], ["O", 0.4522, 0.176, 0.3543], ["Ta", 0.8921, 0.106, 0.2259], ["Dy", 0.0961, 0.2031, 0.4617], ["O", 0.2845, 0.5293, 0.2342], ["O", 0.1181, 0.3038, 0.6679], ["O", 0.9731, 0.9505, 0.2604], ["Dy", 0.307, 0.1898, 0.7163], ["O", 0.4506, 0.6469, 0.114], ["O", 0.1502, 0.9482, 0.0965], ["O", 0.5264, 0.9077, 0.4226], ["O", 0.2042, 0.9807, 0.7361], ["Ta", 0.4283, 0.2347, 0.994], ["O", 0.9473, 0.3524, 0.81], ["O", 0.6397, 0.6893, 0.4949], ["O", 0.2375, 0.4889, 0.7408], ["O", 0.9998, 0.11, 0.0901], ["O", 0.7094, 0.0621, 0.2841], ["O", 0.4527, 0.3404, 0.1145], ["Ta", 0.434, 0.7616, 0.9921], ["O", 0.2292, 0.3476, 0.4034], ["Ta", 0.0032, 0.193, 0.7791], ["O", 0.1656, 0.3306, 0.1441], ["Ta", 0.7366, 0.6689, 0.354], ["O", 0.4754, 0.4174, 0.3538], ["O", 0.1059, 0.6814, 0.1488], ["O", 0.8105, 0.8812, 0.5154], ["O", 0.4132, 0.8996, 0.0689], ["O", 0.0601, 0.5401, 0.5609], ["Ta", 0.759, 0.4202, 0.7894], ["Ta", 0.2187, 0.6201, 0.8667], ["Ta", 0.1172, 0.8352, 0.2168], ["Ta", 0.7364, 0.1274, 0.9574], ["O", 0.8652, 0.526, 0.6997], ["Dy", 0.6082, 0.2572, 0.2296], ["O", 0.719, 0.2808, 0.887], ["O", 0.5986, 0.4734, 0.7546], ["O", 0.9548, 0.1433, 0.6248], ["O", 0.4039, 0.3346, 0.8522], ["O", 0.3301, 0.8458, 0.5459], ["Ta", 0.4806, 0.7471, 0.5403], ["O", 0.8543, 0.6294, 0.4836], ["Ta", 0.1791, 0.8608, 0.6311], ["O", 0.603, 0.7708, 0.9456]]}, "structure_after_r2scan": {"lattice_angstrom": [[11.172, -0.036, -0.052], [-0.036, 10.985, -0.02], [-0.052, -0.02, 11.298]], "sites_fractional": [["O", 0.0533, 0.5845, 0.8282], ["Ta", 0.057, 0.4645, 0.7065], ["O", 0.2521, 0.7615, 0.9633], ["O", 0.2059, 0.5115, 0.9955], ["Ta", 0.4287, 0.4793, 0.7416], ["O", 0.0734, 0.4968, 0.3118], ["O", 0.785, 0.9703, 0.0473], ["Ta", 0.7616, 0.815, 0.9816], ["O", 0.1441, 0.1545, 0.8542], ["O", 0.0071, 0.8229, 0.6051], ["Ta", 0.8153, 0.5185, 0.0977], ["O", 0.9404, 0.3414, 0.4761], ["O", 0.9689, 0.4587, 0.0952], ["O", 0.4562, 0.0681, 0.6472], ["O", 0.7489, 0.8283, 0.3082], ["Ta", 0.9685, 0.908, 0.4442], ["Ta", 0.514, 0.9735, 0.7654], ["Ta", 0.799, 0.2174, 0.5193], ["O", 0.2869, 0.1572, 0.5227], ["Ta", 0.144, 0.1513, 0.1546], ["O", 0.8841, 0.1169, 0.8698], ["O", 0.7269, 0.2852, 0.3903], ["O", 0.836, 0.7954, 0.8401], ["Dy", 0.3445, 0.0023, 0.4016], ["O", 0.4227, 0.6723, 0.3912], ["O", 0.0037, 0.21, 0.2765], ["O", 0.7828, 0.5164, 0.9298], ["O", 0.2047, 0.7349, 0.7287], ["O", 0.2049, 0.1061, 0.3002], ["O", 0.1185, 0.9816, 0.4888], ["O", 0.0298, 0.7702, 0.3688], ["O", 0.2915, 0.1479, 0.0556], ["Dy", 0.2603, 0.9757, 0.9363], ["O", 0.5716, 0.1607, 0.0373], ["O", 0.7844, 0.197, 0.1178], ["O", 0.8881, 0.0745, 0.4105], ["O", 0.4093, 0.0951, 0.866], ["O", 0.6169, 0.6018, 0.2677], ["O", 0.6986, 0.4147, 0.141], ["O", 0.847, 0.549, 0.2857], ["Ta", 0.6849, 0.9648, 0.4126], ["Ta", 0.4417, 0.5636, 0.2683], ["Dy", 0.8329, 0.733, 0.6548], ["O", 0.2565, 0.8489, 0.2987], ["O", 0.4075, 0.8619, 0.8362], ["O", 0.6868, 0.0858, 0.5343], ["Ta", 0.1372, 0.4928, 0.1478], ["O", 0.8093, 0.6988, 0.093], ["Ta", 0.961, 0.5024, 0.4234], ["Ta", 0.3804, 0.2988, 0.4477], ["O", 0.7525, 0.3106, 0.6477], ["O", 0.4353, 0.6126, 0.6283], ["O", 0.5696, 0.8409, 0.6613], ["O", 0.3977, 0.6008, 0.8644], ["O", 0.4074, 0.354, 0.6138], ["O", 0.6533, 0.023, 0.8512], ["O", 0.4553, 0.1722, 0.3564], ["Ta", 0.8866, 0.1001, 0.221], ["Dy", 0.1001, 0.2003, 0.4598], ["O", 0.2841, 0.5245, 0.2327], ["O", 0.1191, 0.2995, 0.666], ["O", 0.9743, 0.9452, 0.2593], ["Dy", 0.3072, 0.1892, 0.7168], ["O", 0.4483, 0.6496, 0.1169], ["O", 0.1545, 0.9566, 0.1036], ["O", 0.5287, 0.9046, 0.4236], ["O", 0.2078, 0.9862, 0.7284], ["Ta", 0.4257, 0.2378, 0.9958], ["O", 0.9475, 0.3522, 0.8041], ["O", 0.6406, 0.6871, 0.4991], ["O", 0.2367, 0.4881, 0.7418], ["O", 0.9921, 0.107, 0.0875], ["O", 0.7016, 0.0636, 0.2797], ["O", 0.4496, 0.3452, 0.1165], ["Ta", 0.4338, 0.7637, 0.9945], ["O", 0.2331, 0.3452, 0.4048], ["Ta", 0.0015, 0.1893, 0.7752], ["O", 0.1631, 0.3217, 0.1415], ["Ta", 0.7369, 0.6686, 0.3582], ["O", 0.4785, 0.4136, 0.354], ["O", 0.1053, 0.6783, 0.1477], ["O", 0.8094, 0.8804, 0.5166], ["O", 0.4119, 0.9054, 0.0677], ["O", 0.0638, 0.5411, 0.5592], ["Ta", 0.7604, 0.4243, 0.7871], ["Ta", 0.2177, 0.6212, 0.8685], ["Ta", 0.1183, 0.8306, 0.2178], ["Ta", 0.737, 0.1331, 0.9617], ["O", 0.8663, 0.5299, 0.6981], ["Dy", 0.607, 0.261, 0.2297], ["O", 0.72, 0.2835, 0.8839], ["O", 0.5985, 0.476, 0.758], ["O", 0.9501, 0.1412, 0.6204], ["O", 0.4027, 0.3362, 0.8534], ["O", 0.3302, 0.8462, 0.5443], ["Ta", 0.4823, 0.7477, 0.54], ["O", 0.8551, 0.628, 0.4853], ["Ta", 0.1797, 0.8608, 0.6278], ["O", 0.6032, 0.7754, 0.9521]]}, "run_times": ["r²SCAN and HSE06 on the channel's crystal in our DFT code (8 atoms): 8 s on 16 vCPUs (Intel Xeon).", "melt, quench and vibrations of the glass with PET-MAD, 6 runs (99 atoms): 904 to 1,791 s each on 4 vCPUs (AMD EPYC, Intel Xeon).", "r²SCAN relaxation of the glass in our DFT code, 6 runs (99 atoms): 197 to 873 s each on 16 vCPUs (Intel Xeon).", "levels of the glass in our DFT code, once with HSE06 and twice with dielectric-dependent PBE0, 6 runs (99 atoms): 336 to 474 s each on 16 vCPUs (Intel Xeon).", "melt and quench of the insulator on the channel with PET-MAD, 10 runs (279 atoms): 509 to 1,966 s each on 16 vCPUs (AMD EPYC, Intel Xeon).", "r²SCAN relaxation of the stack in our DFT code, 10 runs (375 atoms): 226 to 794 s each on 16 vCPUs (Intel Xeon)."]}